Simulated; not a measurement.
{"formula": "BiCuOTe", "space_group": "P4/nmm", "property": "Seebeck coefficient against doping and temperature", "of": {"carriers": "holes"}, "method": {"name": "Boltzmann equation at a constant relaxation time, on r²SCAN's bands with spin–orbit coupling", "program": "The DFT code and BoltzTraP2 26.3.1", "known_error": "In our tests on six undoped semimetals at 300 K, it had the wrong sign in four, and missed the measured coefficients by 9 to 177 μV/K. In later tests with the DFT code on ScAs and WSi₂, whose bands overlap by over 1 eV, it had the right signs, and missed their small coefficients by up to 7 μV/K. Our only test on a doped crystal whose bands overlap by over 0.1 eV in r²SCAN was Cu₃SbSe₄, which is really a semiconductor, and there it missed measured coefficients by up to 340 μV/K. Our checks add no k-points between the lines that a note describes, so a value can occasionally be off by several times what they show, above all where many bands cross near an edge, as in a supercell."}, "notes": ["Each mass is that of one parabolic band with as many holes and the same conductivity or Seebeck coefficient. Those are of the holes alone, and count the undoped crystal's own among them.", "The values without an axis are for grains of all orientations side by side.", "While one sign of carrier conducts, the coefficient depends on how the relaxation time changes with energy, and not on its length. The second set of values has scattering in proportion to the density of states, which in doped crystals missed measurements by more, nearly always falling short, and sometimes had the wrong sign. Among undoped semimetals it had the measured sign in CoSi, NbP, NbAs, TaAs and ScAs, but on r²SCAN's bands not in Fe₂VAl.", "Doping only moves the Fermi level in the static crystal's bands, which is crude at 10²¹ per cm³. Phonon drag and polarons are left out, and whether the crystal can be so doped or so heated isn't calculated.", "The remaining notes are on the crystal's structure and ground state.", "r²SCAN puts Cu's and Ag's filled d levels too high, so such a compound's gap is typically 0.6 to 1.1 eV too narrow, and can close."], "caution": "Some of these results are doubtful; see the notes after them.", "structure": {"origin_choice": 2, "cell": {"a": 4.026, "c": 9.644}, "sites": [["Bi", "2c", 0.25, 0.25, 0.3741], ["Cu", "2a", 0.75, 0.25, 0], ["O", "2b", 0.75, 0.25, 0.5], ["Te", "2c", 0.25, 0.25, 0.8219]], "relaxed_in": "r²SCAN", "starting_structure": "a calculated one from the Materials Project"}, "values": {"net_doping_per_cm3": [1e+18, 1e+19, 1e+20, 1e+21], "seebeck_coefficient_microvolt_per_K": {"300 K": [11, 24, 104, 59], "600 K": [-10, -5, 48, 97], "900 K": [-21, -18, 8, 102]}, "seebeck_coefficient_with_scattering_by_density_of_states_microvolt_per_K": {"300 K": [-67, -67, -38, 34], "600 K": [-55, -55, -50, 31], "900 K": [-46, -46, -44, 10]}, "seebeck_coefficient_by_axis_microvolt_per_K": {"a": {"300 K": [24, 37, 113, 62], "600 K": [9, 15, 67, 102], "900 K": [1, 3, 30, 111]}, "c": {"300 K": [-44, -34, 53, 37], "600 K": [-94, -91, -52, 54], "900 K": [-114, -113, -100, 18]}}, "conductivity_over_relaxation_time_1e18_per_ohm_m_s": {"300 K": [7.1, 7.1, 9.3, 50], "600 K": [16, 16, 16, 46], "900 K": [26, 26, 26, 44]}, "conductivity_over_relaxation_time_by_axis_1e18_per_ohm_m_s": {"a": {"300 K": [8.6, 8.7, 12, 68], "600 K": [19, 19, 20, 63], "900 K": [32, 32, 32, 61]}, "c": {"300 K": [3.9, 3.8, 4.0, 15], "600 K": [8.8, 8.7, 7.7, 13], "900 K": [15, 14, 13, 12]}}, "undoped_seebeck_coefficient_microvolt_per_K": {"300 K": 10, "600 K": -11, "900 K": -21}, "undoped_seebeck_coefficient_with_scattering_by_density_of_states_microvolt_per_K": {"300 K": -67, "600 K": -55, "900 K": -46}, "undoped_seebeck_coefficient_by_axis_microvolt_per_K": {"a": {"300 K": 22, "600 K": 9, "900 K": 0}, "c": {"300 K": -45, "600 K": -95, "900 K": -114}}, "undoped_conductivity_over_relaxation_time_1e18_per_ohm_m_s": {"300 K": 7.1, "600 K": 16, "900 K": 26}, "undoped_conductivity_over_relaxation_time_by_axis_1e18_per_ohm_m_s": {"a": {"300 K": 8.6, "600 K": 19, "900 K": 32}, "c": {"300 K": 3.9, "600 K": 8.8, "900 K": 15}}, "undoped_carriers_of_each_sign_per_cm3": {"300 K": 4.2e+19, "600 K": 1.1e+20, "900 K": 2.2e+20}, "fermi_level_below_the_valence_band_top_eV": {"300 K": [0.04, 0.05, 0.08, 0.21], "600 K": [0.02, 0.03, 0.05, 0.19], "900 K": [0.01, 0.01, 0.03, 0.17]}, "conductivity_mass_in_electron_masses": {"300 K": [0.41, 0.42, 0.44, 0.56], "600 K": [0.52, 0.52, 0.53, 0.63], "900 K": [0.62, 0.62, 0.62, 0.71]}, "seebeck_mass_in_electron_masses": {"300 K": [1.7, 1.8, 1.9, 2.0], "600 K": [2.0, 2.0, 2.0, 1.9], "900 K": [1.9, 1.9, 1.9, 1.8]}, "highest_power_factor_over_relaxation_time_1e10_W_per_m_K2_s": {"300 K": 25, "600 K": 45, "900 K": 47}, "doping_at_that_power_factor_per_cm3": {"300 K": 4e+20, "600 K": 8e+20, "900 K": 1e+21}, "seebeck_coefficient_at_that_power_factor_microvolt_per_K": {"300 K": 99, "600 K": 106, "900 K": 102}, "with_a_coefficient_of_at_least_100_microvolt_per_K": {"highest_power_factor_over_relaxation_time_1e10_W_per_m_K2_s": {"300 K": 25}, "doping_at_that_power_factor_per_cm3": {"300 K": 4e+20}, "seebeck_coefficient_at_that_power_factor_microvolt_per_K": {"300 K": 101}}, "overlap_of_these_bands_eV": 0.1}, "ground_state": {"method": "r²SCAN", "program": "dft", "energy_above_hull_meV_per_atom": 24, "magnetic_order": "none"}, "notes_on_the_results": {"notes": ["The undoped crystal's own electrons and holes change the coefficient by 10 μV/K or more up to 10²⁰ per cm³ at 300 K, up to 10²⁰ at 600 K and up to 10²¹ at 900 K, and the second set's often at heavier doping and lower temperature too. Those values, of which some even have their sign reversed, hang on the overlap, and on giving electrons and holes the same relaxation time. r²SCAN can close a real gap. HSE06 gives these bands a gap of 0.20 eV.", "The bands have an overlap of 0.10 eV, against a gap of 0.06 eV without spin–orbit coupling. A narrow gap or an overlap can change much with the method, and these results with it.", "Within 0.3 eV of their top, the valence bands have maxima at Z (one valley) and at a point near k = (0.33, 0, 0.5) (4 valleys, 0.05 eV lower). Here k is in the reciprocal axes of the conventional cell. Valleys with a barrier of under 15 meV between them count as one. Where two bands cross, the interpolation can make the crossing look like a valley.", "The sums count the calculated bands' states within 1.2 eV of the band edges, with BoltzTraP2's limit on the Fermi function's argument (fd._FD_XMAX) set to 60. For the second set, our script finds the mean squared velocity at each energy in bins of 0.005 meV, on up to eight randomly shifted k-meshes.", "BoltzTraP2 interpolated the bands from 1,930 k-points that symmetry leaves distinct, and misses further points near the edges by about 1 meV. The crystal's lattice planes lie up to 9.6 Å apart, so each k-point near a band edge was put on a line of 16 across the zone, at right angles to those planes. As a check, the sums were repeated with lines of half as many, and with a Fourier series that is smoother from one line to the next, and on a coarser mesh of the interpolated bands, each time with other random shifts. That changes the given tables of Seebeck coefficients and conductivities by 1% or less, with a coefficient's size taken as at least 86 μV/K and at most 500.", "The undoped values hang on the overlap, and the coefficient above all on the assumption that electrons and holes have the same relaxation time. At 300 K the two sets disagree even in its sign, so the bands alone don't settle it.", "The highest power factor is sought among the dopings of 10¹⁷ to 10²¹ per cm³ that give the coefficient the carriers' own sign, and leave the Fermi level within 0.5 eV of the overlap. At 900 K it is still rising at one of those limits. At 300 K its coefficient is under 100 μV/K in size, so the carriers' own conduction of heat would leave a poor thermoelectric."]}, "run_times": {"this_property": ["r²SCAN+SOC single point with band energies, 4 runs (8 atoms, 300 k-points): from 19 s (bands at 40 k-points) to 38 s (bands at 248 k-points) on 16 vCPUs (AMD EPYC), summing to 1.9 min.", "r²SCAN+SOC single point with band energies, 6 runs (8 atoms, 300 k-points): from 2.2 min (bands at 231 k-points) to 12 min (bands at 230 k-points) on 4 vCPUs (Intel Xeon), summing to 25 min.", "BoltzTraP2, band interpolation and Boltzmann transport, 4 runs (8 atoms, 6 bands): from 37 s to 80 s (both of those: 1,930 irreducible k-points) on 4 vCPUs (AMD EPYC), summing to 3.8 min.", "BoltzTraP2, band interpolation and search for valleys (8 atoms, 6 bands, 554 irreducible k-points): 14 s on 4 vCPUs (AMD EPYC).", "Together these used 2.4 vCPU-hours."]}}